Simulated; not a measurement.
{"property": "capture of carriers at a defect's level", "host": "4H-SiC", "formula": "SiC", "space_group": "P6_3mc", "defect": "an interstitial W", "symbol": "W_i", "level": "(+3/+2)", "series": ["Capture at the levels of W_i in 4H-SiC", "Capture at the (+3/+2) level of W_i in 4H-SiC, alone and with a neighbouring defect", "Capture at the (+3/+2) level of interstitials in 4H-SiC", "Capture at the (+3/+2) level of interstitial W, in several hosts"], "method": "Every value is calculated by DFT, and not measured, in our plane-wave PAW DFT code. Each is under its method's name: the screened hybrid HSE06; DD-r²SCAN, which is r²SCAN with a share of 1/ε∞ = 0.151 of unscreened exact exchange; the middle-range hybrid HISS; or plain r²SCAN, whose gap is too narrow. The cell has 160 sites, on r²SCAN's lattice, with a shifted 2×2×2 k-mesh and smooth cutoffs centred on 390 eV (HSE06, DD-r²SCAN, HISS and r²SCAN). Each charge's start came from a search of many sites, shapes and spins in r²SCAN and HSE06. HSE06 relaxed those starts. To find two states that a downhill path joins, one charge's structure is then given the other charge and relaxed. Each method relaxed both states at those spins, and followed each along the line through the minima, with closed shells kept unpolarised. Lower electronic states were searched for at both minima's structures, and not at the other points. The points take a looser SCF tolerance than the default, which moved a test's energy by under 0.2 meV. Where the carrier leaves its orbital on the defect, the difference of the two curves is extended as a straight line. Levels have Kumagai and Oba's correction (Phys. Rev. B 89, 195205), and count from that method's own band edges. The ions beyond the cell are added, as a second vibration that a point charge displaces, to the relaxation energies, Huang–Rhys factors, light, barriers and cross-sections. Cross-sections follow Alkauskas, Yan and Van de Walle (Phys. Rev. B 90, 075202), on each method's anharmonic curves. All take HSE06's electron–phonon coupling with the bands within 26 meV of the edge, uncorrected for the cell's charge, and a point charge's Sommerfeld factor at HSE06's harmonic mean mass. That analysis is by our own code. There is no spin–orbit coupling, dispersion term, vibrational entropy or narrowing of the gap by vibrations.", "lab_check": {"result": "This kind missed most of the marks that were set before it was compared with measurements. Only its levels passed. The figures are HSE06's, mostly for Si, Ge and GaN, and no gate oxide or silicon nitride was checked.", "levels": "Passed in HSE06 and DD-r²SCAN, and missed in the other two. 55 of 57 were found, and missed by 0.13 eV on average (10% of the gap), and by up to 0.67. DD-r²SCAN's missed by 0.13, HISS's by 0.18 and r²SCAN's by 0.28. Differences within a host missed by 0.14 eV, which is 90% of their mean size, though those over 0.2 eV had the right sign in 93% of pairs. The only three in oxides (Ga₂O₃ and ZnO) were all about 0.4 eV too shallow (34 to 71% of their depth). HSE06's gaps of GaN and AlN are 8% too narrow, and the other hybrids' 5 to 16% too wide. Oxides' gaps may be further off.", "relaxation_energies": "Missed. 20 were too large by 0.17 eV on average (53% of the measured mean), as an offset and not a factor, and the other hybrids' were larger still. In GaN about 0.07 eV of that comes from how the measured ones are defined. Changes within a host were good to 28%, and those over 0.1 eV had the right sign in 96% of pairs. Ten phonon energies were 37% too low, largely as they leave out the ions beyond the cell.", "light": "Missed. All 16 energies were too low, by 0.45 eV on average (17%; DD-r²SCAN's missed by 12% and HISS's by 11%) and by up to 1.3 in ZnO, though changes over 0.2 eV within a host all had the right sign. Ten widths in GaN were within 11% on average, but their order was unreliable.", "cross_sections": "Missed badly. 30 of 44 got a value. The 16 that release under three times their relaxation energy were off by a median factor of 10, and by up to 10⁵. The other 14 were off by a median factor of about 6,000, and by up to 10¹⁰ or more, nearly all too low, as were all 7 at attractive centres.", "barriers": "Missed. The cross-sections' own had a value for only 11, which missed by 0.02 eV on average, or as much as their size. Of the 16 classical barriers on the curves, 8 were under 0.1 eV, and the rest were 0.12 to 2.3 eV. So a high barrier or a small cross-section here doesn't show that the real capture is slow."}, "known_error": "A random sample, of 69 levels of 25 defects, was repeated in HSE06 in a cell about twice as large, at one k-point. In gaps over 2 eV the levels moved by 0.3% of the gap on average, the relaxation energies by 1.5% of their mean and the barriers by 5% of theirs. In narrower gaps those were 1.3%, 7% and 27%, the last mostly in a few cases. Cross-sections typically moved under twofold, but at worst by over 10⁵ (in Ge). By the later, fuller set of those repeats, about one in nine distances between the minima, and one in seven Huang–Rhys factors, moved by 10% or more. Searching 26 crossings in all coordinates changed their barriers by about 20% of their mean, and lowered 5 by over 0.1 eV. In a small cell, VASP's HSE06 repeated 172 sums of the two relaxation energies to 0.3% of their mean in the wider gaps, and to 0.5% in the narrower. In one more it ended in another electronic state, and was 55% higher. A barrier that rests on an extended curve is rough. Searching 47 defects again, with three times the random moves, found a state that was over 0.1 eV lower at 5 of their 154 stable charges (3%), all in oxides.", "definitions": "Q is the mass-weighted distance along the straight line from the higher charge's minimum (x = 0) to the lower's (x = 1). A charge's relaxation energy is its energy at the other's structure above its own minimum. Its phonon energy is from the cell's curvature along Q about that minimum, and its Huang–Rhys factor counts the phonons in its relaxation. A barrier on the curves is the least classical energy at which the two states meet, with the carrier at its band's edge. Tunnelling or a crossing off the line can make a real activation energy far lower, and a repulsive centre's field adds to it. Marcus's is (released − λ)²/4λ, for the mean relaxation energy λ, where the two are within twofold. A capture is inverted if it releases more than the final charge's relaxation energy. Light's energies are vertical ones, between the level and that band's edge. They're given where they lie in the gap and both charges keep the carrier on the defect, and don't show that it glows. A width is at half height, for a Gaussian. It takes one vibration along the line for all those in the cell, and so is narrower than they would give wherever soft and stiff ones both take part. A cross-section is for direct capture by many phonons alone, into one final structure, and is the coefficient over √(3kT/m), with the density-of-states mass. It leaves out capture through excited or hydrogen-like states, other vibrations, Auger capture and light, so a real one can be far larger. The carrier is taken to be in its band, though many oxides trap holes by themselves. A host's atom between the sites, with an empty site beside it, has sometimes just swung aside by about 1 Å, with its bonds whole. A small v is a vacancy.", "notes_with_values_in_HSE06_unless_they_name_another_method": ["Some of these results are doubtful; see the notes after them."], "band_gap_eV": {"HSE06": 3.14, "DD-r²SCAN": 3.5, "HISS": 3.68, "r²SCAN": 2.61}, "level_above_valence_band_eV": {"HSE06": 0.6, "DD-r²SCAN": 0.7, "HISS": 0.85, "r²SCAN": 0.24}, "distance_between_the_minima_u½Å": {"HSE06": 1.73, "DD-r²SCAN": 1.8, "HISS": 1.9, "r²SCAN": 1.66}, "longest_move_of_an_atom_Å": {"HSE06": 0.11, "DD-r²SCAN": 0.12, "HISS": 0.12, "r²SCAN": 0.1}, "part_of_each_relaxation_energy_from_ions_beyond_the_cell_eV": 0.09, "states": [{"charge": 3, "net_spin_μB": 1, "structure_in_HSE06": "One W lies between the sites, with 6 C at 1.98 to 2.49 Å and 5 Si at 2.24 to 2.51 Å. Of the host's other atoms, these have drawn apart: Si–C from 1.90 to 2.59 Å.", "relaxation_energy_eV": {"HSE06": 0.38, "DD-r²SCAN": 0.39, "HISS": 0.42, "r²SCAN": 0.35}, "phonon_energy_meV": {"HSE06": 29, "DD-r²SCAN": 28, "HISS": 29, "r²SCAN": 28}, "Huang_Rhys_factor": {"HSE06": 11.0, "DD-r²SCAN": 11.0, "HISS": 12.0, "r²SCAN": 9.8}}, {"charge": 2, "net_spin_μB": 0, "structure_in_HSE06": "One W lies between the sites, with 6 C at 2.08 to 2.40 Å and 6 Si at 2.23 to 2.66 Å. Of the host's other atoms, these have drawn apart: Si–C from 1.90 to 2.47 Å. Only an atom's twelve nearest neighbours are counted, and others may be as near as the last.", "relaxation_energy_eV": {"HSE06": 0.42, "DD-r²SCAN": 0.43, "HISS": 0.46, "r²SCAN": 0.38}, "phonon_energy_meV": {"HSE06": 30, "DD-r²SCAN": 30, "HISS": 30, "r²SCAN": 30}, "Huang_Rhys_factor": {"HSE06": 11.0, "DD-r²SCAN": 12.0, "HISS": 13.0, "r²SCAN": 11.0}}], "electron_capture": {"reaction": "W_i(+3) + e⁻ → W_i(+2)", "centre": "attractive", "energy_released_eV": {"HSE06": 2.54, "DD-r²SCAN": 2.8, "HISS": 2.83, "r²SCAN": 2.37}, "barrier_rests_on_an_extended_curve_in": "HSE06, DD-r²SCAN, HISS and r²SCAN", "barrier_on_the_curves_eV": {"HSE06": "over 2.5", "DD-r²SCAN": "over 0.6", "HISS": "over 0.6", "r²SCAN": "2.2 to over 2.5, by where the extension begins"}, "Marcus's_barrier_eV": {"HSE06": "over 2.5", "DD-r²SCAN": "over 2.5", "HISS": "over 2.5", "r²SCAN": "over 2.5"}, "emitted_light_eV": {"HSE06": 2.13, "DD-r²SCAN": 2.37, "HISS": 2.36, "r²SCAN": 1.99}, "its_width_at_0_K_eV": {"HSE06": 0.34, "DD-r²SCAN": 0.34, "HISS": 0.35, "r²SCAN": 0.33}, "absorbed_light_that_frees_the_carrier_eV": {"HSE06": 2.92, "DD-r²SCAN": 3.18, "HISS": 3.25}, "doubts_on_the_cross_section": "In HSE06 the capture releases over three times its relaxation energy, where one vibration gives far too little, and other routes usually take over. An attractive centre often captures much faster through its hydrogen-like states.", "direct_multiphonon_cross_section_at_300_K_cm²": {"HSE06": "under 1e-24"}, "in_HSE06": {"coupling_eV_per_u½Å": 0.021, "coupling_taken_at": "W_i(+2)", "Sommerfeld_factor_at_300_K": 28.0}}, "hole_capture": {"reaction": "W_i(+2) + h⁺ → W_i(+3)", "centre": "repulsive", "energy_released_eV": {"HSE06": 0.6, "DD-r²SCAN": 0.7, "HISS": 0.85, "r²SCAN": 0.24}, "barrier_on_the_curves_eV": {"HSE06": 0.04, "DD-r²SCAN": 0.08, "r²SCAN": 0.01}, "Marcus's_barrier_eV": {"HSE06": 0.02, "DD-r²SCAN": 0.05, "HISS": 0.1, "r²SCAN": 0.01}, "emitted_light_eV": {"HSE06": 0.22, "DD-r²SCAN": 0.32, "HISS": 0.43}, "its_width_at_0_K_eV": {"HISS": 0.33}, "absorbed_light_that_frees_the_carrier_eV": {"HSE06": 1.01, "DD-r²SCAN": 1.13, "HISS": 1.32, "r²SCAN": 0.62}, "doubts_on_the_cross_section": "With the coupling at W_i(+2) instead, HSE06 gives 1.3e-21 cm². A point charge overstates the repulsion of so heavy or weakly screened a carrier.", "direct_multiphonon_cross_section_at_300_K_cm²": {"HSE06": 1.7e-20, "DD-r²SCAN": 8e-21, "HISS": 3e-21, "r²SCAN": 2.3e-20}, "its_range_among_the_hybrids_in_decades": 0.8, "in_HSE06": {"coupling_eV_per_u½Å": 0.011, "coupling_taken_at": "W_i(+3)", "Sommerfeld_factor_at_300_K": 2.2e-05, "coefficient_at_300_K_cm³_per_s": 1.6e-13, "cross_section_cm²": {"150 K": 5.5e-22, "450 K": 9e-20}, "its_activation_energy_near_300_K_eV": 0.11}}, "agreement_between_methods": {"the_level_lies": {"in the gap's lower half": "HSE06, DD-r²SCAN, HISS and r²SCAN"}, "the_electron's_capture_is": {"inverted": "HSE06, DD-r²SCAN, HISS and r²SCAN"}, "the_hole's_capture_is": {"inverted": "HSE06, DD-r²SCAN and HISS", "not inverted": "r²SCAN"}, "range_of_λ_among_the_hybrids_as_percent_of_its_mean": 11}, "atoms_in_HSE06": {"orbital_that_takes_the_carrier": "By Löwdin's projections at x = 0.5 and one k-point, which can make like atoms differ, it has 44% on W1 (mostly d), 10% on C1 (mostly p), 7% on C2 (mostly p) and 7% on C3 (mostly p), and 3% on the half of the atoms that is furthest from the defect.", "bonds_and_near_distances_that_change_most_Å_from_+3_to_+2": ["C1–W1 1.978 → 2.084", "C6–W1 2.485 → 2.398", "Si3–W1 2.333 → 2.251", "Si2–W1 2.332 → 2.251", "Si4–C1 1.966 → 1.920", "Si5–C1 1.967 → 1.921"], "columns": "atom | place at x = 0, in Å from the defect's middle | move to x = 1, in Å | moments at x = 0 and 1, in μB | Bader charges likewise", "nearest_atoms": ["W1 | 0.00 0.00 0.00 | -0.08 -0.05 -0.06 | 0.42 0.00 | 0.83 0.40", "C1 | 1.38 0.80 1.17 | 0.00 0.00 -0.01 | 0.09 0.00 | -2.26 -2.43", "C2 | -1.76 0.76 1.02 | -0.01 0.01 0.04 | 0.05 0.00 | -2.65 -2.67", "C3 | -0.22 -1.91 1.02 | 0.00 -0.01 0.04 | 0.05 0.00 | -2.65 -2.67", "Si1 | 1.51 0.87 -1.41 | 0.01 0.01 0.11 | 0.00 0.00 | 2.67 2.65", "C4 | -0.21 1.69 -1.57 | 0.03 0.02 -0.01 | 0.02 0.00 | -2.68 -2.68", "C5 | 1.36 -1.02 -1.57 | 0.03 0.01 -0.01 | 0.02 0.00 | -2.68 -2.68", "Si2 | -0.20 -2.09 -1.01 | 0.01 0.01 0.01 | 0.04 0.00 | 2.75 2.74", "Si3 | -1.91 0.87 -1.02 | 0.01 0.00 0.01 | 0.03 0.00 | 2.75 2.74", "C6 | -1.70 -0.98 -1.52 | -0.01 -0.01 -0.01 | 0.01 0.00 | -2.72 -2.69", "Si4 | 1.45 -1.09 1.73 | -0.01 0.04 -0.03 | 0.03 0.00 | 2.81 2.83", "Si5 | -0.22 1.80 1.73 | 0.03 -0.03 -0.03 | 0.03 0.00 | 2.81 2.83"]}, "curves_in_HSE06": {"columns": "x | Q in u½Å | the cell's energy in eV above its own minimum, of W_i(+3) | of W_i(+2). Brackets mark a point that the curve leaves out, as one charge's electrons are changing their state there or before it, and a dash one that wasn't obtained.", "points": ["-3.99 | -6.91 | 4.842 | –", "-2.02 | -3.51 | 1.196 | (2.331)", "-1.37 | -2.37 | 0.618 | 1.828", "-0.69 | -1.19 | 0.149 | 0.928", "0.00 | 0.00 | 0.000 | 0.327", "0.25 | 0.43 | 0.019 | 0.184", "0.50 | 0.87 | 0.074 | 0.082", "0.75 | 1.30 | 0.165 | 0.021", "1.00 | 1.73 | 0.291 | 0.000", "1.65 | 2.86 | 0.781 | 0.145", "2.32 | 4.02 | (1.496) | 0.615", "2.96 | 5.14 | – | 1.419", "3.61 | 6.25 | – | 2.618"]}, "host_crystal": {"primitive_cell_Å": ["3.0779 0.0000 0.0000", "-1.5390 2.6655 0.0000", "0.0000 0.0000 10.0772"], "supercell_matrix": [[0, 4, 0], [2, -1, -1], [-5, -2, 0]], "nearest_image_Å": 12.3, "means_over_directions_in_r²SCAN": {"optical_permittivity": 6.64, "static_permittivity": 10.0, "mean_longitudinal_optical_phonon_meV": 121}, "masses_of_one_band_and_valley_in_HSE06": {"electron": {"density_of_states": 0.35, "harmonic_mean": 0.34}, "hole": {"density_of_states": 1.6, "harmonic_mean": 0.68}}}, "notes_on_the_results": {"notes_with_values_in_HSE06_unless_they_name_another_method": ["In r²SCAN the range of the electron's barrier includes an extension from a point at which two orbitals seem to mix, which tends to be too high."]}, "run_times": ["HSE06 relaxation and search for lower electronic states in our DFT code, 3 runs (161 atoms): 27 to 33 s each on one H100.", "HSE06 in our DFT code: both charges' relaxations, the points of both curves, and the searches for lower electronic states (161 atoms): 197 s on one H100.", "HSE06 relaxation of the perfect supercell, and band edges in the primitive cell, in our DFT code (160 atoms): 12 s on one H200.", "HSE06 electron–phonon couplings with the band edges in our DFT code (161 atoms): 116 s on one H100.", "DD-r²SCAN in our DFT code: both charges' relaxations, the points of both curves, and the searches for lower electronic states (161 atoms): 360 s on one H100.", "DD-r²SCAN relaxation of the perfect supercell, and band edges in the primitive cell, in our DFT code (160 atoms): 15 s on one H100.", "HISS in our DFT code: both charges' relaxations, the points of both curves, and the searches for lower electronic states (161 atoms): 375 s on one H100.", "HISS relaxation of the perfect supercell, and band edges in the primitive cell, in our DFT code (160 atoms): 33 s on one H200.", "r²SCAN in our DFT code: both charges' relaxations, the points of both curves, and the searches for lower electronic states (161 atoms): 1,395 s on 32 vCPUs (AMD EPYC 9755).", "r²SCAN relaxation of the perfect supercell, and band edges in the primitive cell, in our DFT code (160 atoms): 17 s on 32 vCPUs (AMD EPYC)."]}